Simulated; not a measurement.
{"formula": "Sb2Te3", "space_group": "P-3m1", "property": "relaxed structure and formation energy", "method": {"name": "r²SCAN+rVV10", "program": "dft", "known_error": "On layered crystals in our tests, it missed measured formation enthalpies by 0.08 eV per atom and volumes by 1.9% on average. Its competing phases and elements may have used one too. Put on one zero, their energies agreed within 0.13 meV per atom in nine of ten, but about one magnetic run in fifty ended in another state."}, "notes": ["A learned potential took the relaxation's first steps, and DFT finished it. No distortion of lower symmetry was looked for, except any that an order of spins or orbitals brings, so the crystal may be unstable against one.", "The hull is built from a list of measured and predicted phases of these elements, in the same method. Most of those were relaxed by a learned potential and then loosely by DFT, which in a few left the potential's cell as it was.", "A label such as Te1 counts that element's sites, in the structure's order.", "The formation energy is relative to rhombohedral Sb and trigonal Te.", "Without spin–orbit coupling, a narrow gap in r²SCAN+rVV10 of a compound of Sb, Te, Hg or Tl can be too wide as well as too narrow.", "With spin–orbit coupling a gap in r²SCAN+rVV10 is usually too narrow, so it needn't be nearer the real one than the gap without."], "caution": "Some of these results are doubtful; see the notes after them.", "structure": {"cell": {"a": 4.267, "c": 10.584}, "sites": [["Sb", "2d", "1/3", "2/3", 0.1876], ["Te", "1a", 0, 0, 0], ["Te", "2d", "1/3", "2/3", 0.6514]], "relaxed_in": "r²SCAN+rVV10", "before_relaxation": {"source": "a calculated one from the Open Quantum Materials Database", "space_group": "P-3m1", "cell": {"a": 4.311, "c": 10.756}, "sites": [["Sb", "2d", "1/3", "2/3", 0.1859], ["Te", "1a", 0, 0, 0], ["Te", "2d", "1/3", "2/3", 0.6546]]}}, "values": {"formation_energy_eV_per_atom": -0.129, "energy_above_hull_meV_per_atom": 0, "cohesive_energy_eV_per_atom": 2.75, "band_gap_eV": 0.36, "gap_is_direct": false, "least_direct_gap_eV": 0.41, "density_g_per_cm3": 6.23, "volume_Å3_per_atom": 33.38, "magnetic_order": "none", "formation_energy_with_spin_orbit_eV_per_atom": -0.12, "band_gap_with_spin_orbit_eV": 0.0, "states_at_fermi_level_with_spin_orbit_per_eV_per_atom": 0.001, "dimensions_of_bonding": 2, "is_polar": false, "nearest_neighbours_Å": {"Sb–Te": 3.0}, "neighbours": {"Sb": "6 Te (3 at 3.00 and 3 at 3.16 Å) [SbTe₆ octahedron, angles 85 to 92°]", "Te1": "6 Sb at 3.16 Å", "Te2": "3 Sb at 3.00 Å"}, "lowest_mixture_of_other_formulas": [{"formula": "Sb8Te9", "space_group": "R-3m", "share_of_atoms": 0.85, "formation_energy_eV_per_atom": -0.115}, {"formula": "Te", "share_of_atoms": 0.15}], "energy_above_that_mixture_meV_per_atom": -31}, "measured": ["Measured on Sb2Te3 (rhombohedral, R-3m): band gap 0.3 eV.", "Measured on Sb2Te3 (R-3m): band gap 0.28 eV.", "Measured on Sb2Te3 (R-3m): cohesive energy 2.53 eV per atom (heats of formation).", "Measured on Sb2Te3 (R-3m): density 6.44 g/cm³ (298 K).", "Measured on Sb2Te3 (R-3m): density 6.29 g/cm³ (solid at its melting point).", "Measured on Sb2Te3 (R-3m): density 6.5 g/cm³ (300 K).", "Measured on Sb2Te3 (R-3m): formation enthalpy -58.9 kJ/mol, or -0.122 eV per atom (at 298 K, by electromotive force measurements).", "Measured on Sb2Te3 (rhombohedral, R-3m): formation enthalpy -56.5 kJ/mol (298 K).", "Measured on Sb2Te3 (R-3m): volume 31.24 Å³/atom (diffraction).", "Measured on Sb2Te3 (R-3m): volume 31.97 Å³/atom (302 K, diffraction)."], "notes_on_the_results": {"notes": ["The values with spin–orbit coupling rest on a further run, with no atom moved. All the others leave it out. The states at the Fermi level that it has with the coupling are averaged over about 0.1 eV, and the mesh of k-points doesn't resolve so few.", "With a gap as narrow as this crystal's, r²SCAN+rVV10 can put the wrong valley lowest, as it does in Ge.", "Through its 6 Te, Sb shares edges with 9 Sb, and corners with 3 Sb (Sb–Te–Sb 180°).", "The strongest bonds, judged by their lengths, form layers, and the shortest contact between those is Te–Te at 4.04 Å.", "Another structure of this formula, a measured one (COD 9007590) in space group R-3m, lies 1 meV per atom above the crystal, which counts as a tie, and its volume is about 2% larger.", "No moments survive from a start with parallel spins.", "The band gap is indirect, from Γ to a point near k = (0, 0.08, 0.36). At their nearest, the two edges' k-points lie 0.26 Å⁻¹ apart. The least direct gap lies at Γ. Here k is in the reciprocal axes of the conventional cell.", "With spin–orbit coupling any gap is at most 0.03 eV."]}, "run_times": {"relaxation_and_ground_state": ["The learned potential PET-MAD, first guess at the structure, which DFT may not use (5 atoms): 23 s on 4 vCPUs (AMD EPYC).", "r²SCAN+rVV10 single point, 2 runs (5 atoms): 4 s (72 k-points) and 6 s (81 k-points, spin-polarised) on 4 vCPUs (AMD EPYC).", "r²SCAN+rVV10 relaxation, 2 runs (5 atoms): 9 s (243 k-points, 5 steps) and 10 s (144 k-points, 7 steps) on 4 vCPUs (AMD EPYC).", "r²SCAN+rVV10 single point with band energies, 4 runs (5 atoms, 144 k-points): from 4 s (bands at 15 k-points) to 9 s (bands at 122 k-points) on 4 vCPUs, summing to 26 s.", "r²SCAN+rVV10+SOC single point with band energies (5 atoms, 72 k-points, bands at 9 k-points): 7 s on 4 vCPUs (AMD EPYC).", "r²SCAN+rVV10+SOC single point with density of states (5 atoms, 144 k-points, 1,152-point k-mesh for the density of states): 35 s on 16 vCPUs (AMD EPYC).", "Together these used 15 vCPU-minutes."]}}